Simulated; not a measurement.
{"step": "HCOOH* → COOH* + H*", "covered_by": "C2H5*, 5 in the cell, or 4.9 a nm²", "face": "Ru(0001)", "about": "Part of a network of reactions for the thermal atomic layer deposition of Ru on itself. The slab was cut from the crystal at rev-vdW-DF2's lattice (a = 2.711, c = 4.276 Å), and is 6.4 Å thick, with its lowest 50% of atoms held. In rev-vdW-DF2's tests of this slab with Cl, CO and an adatom, a finer k-mesh than the energies' moved an energy of adsorption by up to 0.01 eV (0.5%), a wider cell (where the site was the same) by 0.01 eV (0.6%), and more held layers by 0.07 eV (3.3%), where the percentages are of those energies' mean size.", "method": "Plane-wave PAW DFT in our DFT code. rev-vdW-DF2 made the structures and vibrations, from starts that learned potentials proposed, and r²SCAN+rVV10, optB88-vdW and RPBE are single points on those structures. optB88-vdW is close kin to rev-vdW-DF2, so their agreement shows little. RPBE has no dispersion, so it binds large fragments too weakly, to the slab and to each other. A star marks what is adsorbed. Energies are electronic, with no zero-point energy unless they say so. PET-MAD ran with D3 dispersion. The slab is Ru64, with its lowest 32 atoms held, in a cell of 1.02 nm² by 22.5 Å, with a dipole correction. Its k-mesh is 2×2 shifted for structures and 3×3 shifted for energies, which are extrapolated from a Gaussian smearing of 0.2 eV. Each energy had a search for lower electronic states. rev-vdW-DF2's also tested for a magnet, and the other methods have spin only where it found one. In a bond or a structure the slab's atoms are marked (s) and the layer's (l), and z is from the slab's highest atom under the layer alone. Atoms count as bonded within 1.22 times the sum of their covalent radii plus 0.1 Å, and hollows of different stacking aren't told apart. Wavenumbers are with the slab held still, so by the reduced mass the stretch of a bond to one of its atoms is too low, by up to about half where that atom is much the lighter. The layer is held still too, so the stretch of a heavy atom's bond to one of its light atoms can be several times too low. The layer's copies are spectators, and whatever the equation names is added to them. Every structure has that same count, which stay whole on the slab but are arranged anew, and its energy is taken against the layer alone, as its own search arranged it, which needn't be the lowest way. What is added can squeeze the spectators into the rest of a small cell, which can cost more than on a wide face at this coverage. Only a metal atom that is added, bare or in a complex, may bond to spectators, and not if one of its ligands is their like. Any other bond to one counts as another species, and so as another step. Whether such a layer would form, or last at a process's temperature, isn't tested here. Each reactant and product is at its lowest found, in a cell of its own with the whole layer.", "the_layer_alone_in_rev-vdW-DF2": {"copies_by_their_bonds": {"C to 3 Ru; H to 1 Ru": 2, "C to 2 Ru": 1, "C to 3 Ru; H to 1 Ru (×2)": 1, "C to 1 Ru": 1}}, "search": "The learned potential PET-MAD began 18 scans and 40 guesses with the bonds half made, tried tops in 64 further arrangements of the spectators, and refined the lowest. DFT tried 4 of its lowest paths, and a lower one may exist. Moves between sites, of the spectators too, are taken to be faster than the step.", "known_errors": ["Against 15 barriers of small molecules on Ru, Rh, Ir and NiAl, derived from measurements (three are those of functionals that match molecular beams, one of them RPBE), the mean absolute error was 0.41 eV (46% of the mean size) in rev-vdW-DF2, 0.50 (55%) in r²SCAN+rVV10, 0.35 (39%) in optB88-vdW and 0.16 (18%) in RPBE. On average rev-vdW-DF2 put the 7 from the gas 0.56 eV (77%) too low, the 5 splittings on the surface 0.29 eV (31%) too low and the 3 recombinations 0.28 eV (22%) too high. In rev-vdW-DF2, 29 differences between them of over 0.2 eV (0.87 on average) were 58% off, and 86% had the right sign. So rev-vdW-DF2 missed our pass mark (0.2 eV and 25%, with differences under 50% off and 85% right in sign). RPBE met it. Trends between faces are barely tested. No measured case had a halogen, a precursor or a large ligand, or was on Mo or a silicide.", "That check is of clean faces. Among spectators only two values were checked, water's binding among O on Ru and CO's barrier to burning among O on Rh (with 0.44 of a layer, against the measured 0.5), and the mean absolute error was 0.18 eV (20% of the mean size) in rev-vdW-DF2, 0.33 (37%) in r²SCAN+rVV10, 0.18 (21%) in optB88-vdW and 0.27 (30%) in RPBE. These are too few for a pass.", "A lower arrangement may exist. A fragment that is no step's reactant has seldom had such a start.", "Of 161 random states and tops on covered faces, a search twice as long from another seed found one lower by over 0.1 eV for 29 (18%), by 1.12 eV at most, and only a higher one for 25. It found one for 1 of the 2 that had none.", "In 14 random cases with no spin in the narrower cells, VASP's r²SCAN+rVV10 gave the saddles' heights over their two ends within 0.008 eV of this program's on average (1.0% of their mean size), and 0.04 eV at worst."], "outcome": "On the lowest proposed path DFT found no saddle, and its start relaxed straight to the products. The top is no stationary point: DFT relaxed it with its reacting coordinates held where PET-MAD's path was highest, and with springs on any other bond within the adsorbate that was about to part.", "top_above_the_reactants_eV": {"covered": {"r²SCAN+rVV10": 0.16, "optB88-vdW": 0.34, "RPBE": 0.54}, "clean": {"rev-vdW-DF2": 0.22, "r²SCAN+rVV10": 0.06, "optB88-vdW": 0.34, "RPBE": 0.55}}, "top_above_the_free_molecule_eV": {"covered": {"r²SCAN+rVV10": -0.73, "optB88-vdW": -0.39, "RPBE": 0.87, "signs": "differ, but only by RPBE's"}, "clean": {"rev-vdW-DF2": -0.62, "r²SCAN+rVV10": -0.96, "optB88-vdW": -0.52, "RPBE": 0.36}}, "top_above_the_products_eV": {"covered": {"r²SCAN+rVV10": 1.07, "optB88-vdW": 1.05, "RPBE": 1.05}, "clean": {"rev-vdW-DF2": 0.96, "r²SCAN+rVV10": 0.91, "optB88-vdW": 0.98, "RPBE": 1.09}}, "reaction_energy_eV": {"covered": {"rev-vdW-DF2": -0.75, "r²SCAN+rVV10": -0.91, "optB88-vdW": -0.7, "RPBE": -0.51, "range": "0.40 eV, 56% of their mean size (0.21 eV without RPBE)", "signs": "agree"}, "clean": {"rev-vdW-DF2": -0.73, "r²SCAN+rVV10": -0.86, "optB88-vdW": -0.64, "RPBE": -0.55}}, "rates": {"about": "By transition-state theory, at kT/h over the highest in free energy of the top and the two sides, with no tunnelling, diffusion or count of equivalent paths. Where two fragments meet, a constant is per site, and is to be multiplied by both coverages. The adsorbate's atoms vibrate harmonically on a rigid slab, with imaginary modes and those under 50 cm⁻¹ raised to that, which understates the entropy of what is loosely bound. They leave out the layer's own vibrations and the entropy of its arrangements.", "°C": [200, 300, 400], "forward": {"rev-vdW-DF2_zero_point_change_to_the_top_eV": -0.09, "rev-vdW-DF2_prefactor_over_the_top_at_300_°C_per_s": "2.5e+12", "log10_rate_constant_per_s": {"rev-vdW-DF2": [10.4, 10.8, 11.1], "r²SCAN+rVV10": [11.6, 11.8, 11.9], "optB88-vdW": [9.6, 10.2, 10.5], "RPBE": [7.6, 8.4, 9.1], "range": [4.0, 3.4, 2.8], "range_without_RPBE": [2.0, 1.6, 1.4]}}, "backward": {"rev-vdW-DF2_zero_point_change_to_the_top_eV": -0.03, "rev-vdW-DF2_prefactor_over_the_top_at_300_°C_per_s": "1.1e+13", "log10_rate_constant_per_s": {"rev-vdW-DF2": [2.4, 4.3, 5.6], "r²SCAN+rVV10": [1.9, 3.9, 5.3], "optB88-vdW": [2.1, 4.1, 5.5], "RPBE": [2.1, 4.1, 5.5], "range": [0.5, 0.4, 0.3], "range_without_RPBE": [0.5, 0.4, 0.3]}}, "from_the_gas": {"about": "Of an ideal gas that is trapped at every collision, and then either leaves or takes this step, on 15 sites a nm². It assumes a free way to where the path begins, which may be a ready hole in the layer, so the real chance may be orders of magnitude lower.", "collisions_per_site_and_s_at_10_Pa": [12000.0, 11000.0, 10000.0], "log10_chance_per_collision_if_the_way_in_is_free": {"rev-vdW-DF2": [-0.1, -0.4, -0.7], "r²SCAN+rVV10": [0.0, 0.0, 0.0], "optB88-vdW": [-0.1, -0.5, -0.9], "RPBE": [-13.0, -11.4, -10.3], "range": [13.0, 11.4, 10.3], "range_without_RPBE": [0.1, 0.5, 0.9]}}}, "in_rev-vdW-DF2": {"apart": {"HCOOH*": "O to 1 Ru", "H*": "H to 3 Ru", "COOH*": "O to 1 Ru; C to 1 Ru"}, "along_the_path": {"top": {"eV_against_the_top_on_the_structures_mesh": 0.0, "parting_C2–H3_Å": 1.4, "bonded": "O to 1 Ru; C to 1 Ru; H to 1 Ru"}, "after": {"eV_against_the_top_on_the_structures_mesh": -0.92, "parting_C2–H3_Å": 2.63, "bonded": "O to 1 Ru; C to 1 Ru; H to 3 Ru"}}, "at_the_top": {"bonds_to_the_slab_Å": {"O1–Ru(s)": [2.18], "C2–Ru(s)": [2.04], "H3–Ru(s)": [1.67]}, "own_bonds_Å": {"O1–C2": 1.28, "C2–H3": 1.4, "C2–O4": 1.38, "O4–H5": 0.98}, "bader_charge_e": -0.52, "bader_charges_e": {"O1": -1.12, "C2": 1.13, "H3": -0.02, "O4": -1.06, "H5": 0.55}, "work_function_eV": {"the_layer_alone": 3.69, "with_it": 3.52}, "wavenumbers_cm-1": "312i 102 118 187 267 348 463 594 648 809 1002 1208 1342 1889 3531", "to_the_nearest_spectators_Å": ["H3–C(l) 2.51", "C2–H(l) 2.57", "O1–H(l) 2.87"], "structure_Å": "O1 0.00 0.00 2.07; C2 -0.92 -0.88 1.93; H3 -0.60 -2.21 1.66; O4 -1.71 -1.06 3.04; H5 -1.38 -0.42 3.70; Ru(s) 0.27 0.49 -0.04; Ru(s) -1.10 -1.80 0.12; C(l) 1.51 -3.58 1.70; H(l) -2.81 0.87 1.90; H(l) 2.21 1.62 2.91"}}, "notes": ["In RPBE the reactant lies above the free molecule at this structure, so barriers and rates from that state mean little there."], "doubts": ["The barrier to getting through the layer from the gas has no estimate here, and may be what limits this step."], "run_times": ["a search for a fragment's layers with the learned potential PET-MAD (141 atoms): 2,943 s on 16 vCPUs (AMD EPYC).", "anneals by molecular dynamics, and relaxations with a learned potential, and not DFT (99 atoms): 108 s on one shared H100.", "relaxations with a learned potential, and not DFT (99 atoms): 2 s on one shared H100.", "rev-vdW-DF2 relaxation of a slab in our DFT code, 5 runs (99 atoms): 84 to 169 s each on 16 vCPUs (AMD EPYC, Intel Xeon).", "rev-vdW-DF2 single point on a slab in our DFT code, with a search for lower electronic states, 4 runs (99 to 104 atoms): 37 to 561 s each on 16 vCPUs (AMD EPYC, Intel Xeon).", "a search for a fragment's poses with the learned potential PET-MAD (69 atoms): 489 s on 16 vCPUs (AMD EPYC).", "a search for a step's saddles with the learned potential PET-MAD, 2 runs (69 to 104 atoms): 1,290 to 1,862 s each on 16 vCPUs (AMD EPYC).", "a search for a fragment's poses among spectators with the learned potential PET-MAD (104 atoms): 415 s on 16 vCPUs (AMD EPYC).", "rev-vdW-DF2 search for a saddle and its ends in our DFT code, with the learned potential PET-MAD choosing the steps (104 atoms): 1,099 s on 16 vCPUs (AMD EPYC).", "r²SCAN+rVV10 single point on a slab in our DFT code, with a search for lower electronic states, 2 runs (99 to 104 atoms): 126 to 141 s each on 16 vCPUs (AMD EPYC).", "optB88-vdW single point on a slab in our DFT code, with a search for lower electronic states, 2 runs (99 to 104 atoms): 44 to 96 s each on 16 vCPUs (AMD EPYC, Intel Xeon).", "RPBE single point on a slab in our DFT code, with a search for lower electronic states, 2 runs (99 to 104 atoms): 41 to 62 s each on 16 vCPUs (AMD EPYC, Intel Xeon).", "rev-vdW-DF2 force constants of an adsorbate by finite differences in our DFT code (104 atoms): 506 s on 16 vCPUs (AMD EPYC)."]}